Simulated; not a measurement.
{"formula": "Cu5Ag2", "space_group": "I4/mmm", "property": "electric field gradients and quadrupole couplings", "method": {"name": "r²SCAN", "program": "dft", "known_error": "In our tests on 74 crystals, 83 quadrupole couplings of various elements lay typically 10% from the measured ones, and within 25% four times in five, though small ones can be far off."}, "caution": "Some of these results are doubtful; see the notes after them.", "values": {"sites": null}, "structure": {"cell": {"a": 2.804, "c": 23.411}, "sites": [["Cu", "2a", 0, 0, 0], ["Cu", "4e", 0, 0, 0.1254], ["Cu", "4e", 0, 0, 0.4373], ["Ag", "4e", 0, 0, 0.2962]], "relaxed_in": "r²SCAN", "starting_structure": "a calculated one from the Open Quantum Materials Database"}, "ground_state": {"method": "r²SCAN", "program": "dft", "energy_above_hull_meV_per_atom": 59, "magnetic_order": "none"}, "notes_on_the_results": {"notes": ["The gradients are for atoms at rest. Vzz is the tensor's principal value of largest size, in 10²¹ V/m², and η its asymmetry. C_Q is the size of eQVzz/h, for ⁶³Cu, which has spin 3/2 and Q = −220 mb (Stone, IAEA, INDC(NDS)-0833, 2021). A site's number counts its element's sites in the structure's order. None is given as a value, since a gradient at Cu didn't settle.", "The gradient at Cu1 didn't settle, since its Vzz of about −0.18 changes by 0.06 on a coarser mesh of k-points.", "At Cu2, Vzz = −0.24 along c and η = 0, so ⁶³Cu has C_Q = 1.26 MHz and its NQR line at 0.630 MHz. A coarser mesh of k-points changes it by 9%.", "The gradient at Cu3 didn't settle, since its Vzz of about +0.27 changes by 0.08 on a coarser mesh of k-points.", "By Löwdin's projections, Cu2's d orbitals hold 9.82 electrons, and dxy + dx²−y² − (dxz + dyz)/2 − dz² is 0.00, with z along the axis of Vzz. These counts move charge from anions to cations, so they compare only between sites with like neighbours, and to about 0.03 electron. A positive imbalance makes Vzz more positive, but uneven p orbitals, which aren't counted, often outweigh it.", "Vzz at other sites: Ag +0.02. Vzz at Ag is unsure, since it changes much with the k-points.", "At another element's site that isn't called unsure, a coarser mesh of k-points may change the gradient by up to a quarter, or by 0.04 × 10²¹ V/m² where it is small."]}, "run_times": {"this_property": ["r²SCAN single point with electric field gradients (7 atoms, 4,608 k-points): 20 s on 16 vCPUs (AMD EPYC).", "r²SCAN single point with electric field gradients (7 atoms, 2,048 k-points): 46 s on 4 vCPUs (AMD EPYC).", "r²SCAN single point (7 atoms, 1,323 k-points): 41 s on 4 vCPUs (AMD EPYC).", "Together these used 11 vCPU-minutes."]}}